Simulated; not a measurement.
{"formula": "YHfPd2", "space_group": "R-3m", "property": "optical response and colour of a metal", "method": {"name": "r²SCAN", "program": "dft", "known_error": "In our tests on 21 metals, its reflectance near 633 nm missed the measured one by 4 percentage points in the median, but by 19 to 28 in copper, TiN and AuAl₂, and in an earlier test by 38 in VN."}, "notes": ["The spectrum is that of independent particles, without local fields or spin–orbit coupling. The free electrons' damping isn't calculated, but taken as 0.1 eV. The transitions between bands are smeared by 0.1 eV, and their lifetimes, which would smooth peaks and dips, are left out.", "A reflectance is a flat surface's at normal incidence, and the colour is that of its mirror reflection in daylight. They and ε are means over polarisations. The film is free-standing and has that mean ε, and the sunlight is AM1.5G. The sphere is far smaller than the wavelength, and a value for a range is a mean over photon energy.", "The lowest plasmon is taken as the first energy at which ε₁ rises through zero with an ε₂ under 2, or under 5 if that zero is sharp. The strongest peak of energy loss can lie far higher. Over 8 eV ε₁ often grazes zero, so the plasmon can be many eV wide, and another zero could have counted. Its energy hasn't been tested against measurement."], "structure": {"cell": {"a": 4.597, "c": 13.57}, "sites": [["Y", "3a", 0, 0, 0], ["Hf", "3b", 0, 0, 0.5], ["Pd", "6c", 0, 0, 0.2177]], "relaxed_in": "r²SCAN", "starting_structure": "a calculated one from the Alexandria database"}, "values": {"unscreened_plasma_energy_of_free_electrons_eV": 4.18, "least_unscreened_plasma_energy_over_polarisations_eV": 3.38, "polarisation_of_plasmon_and_onset": "across c", "lowest_plasmon_eV": 12.02, "interband_onset_eV": null, "reflectance_percent": {"450 nm": 40, "550 nm": 47, "633 nm": 56, "650 nm": 58}, "permittivity_at_633_nm": {"ε1": -4.6, "ε2": 13}, "interband_ε2": {"0.5 eV": 62, "0.75 eV": 47, "1 eV": 25, "1.25 eV": 20, "1.5 eV": 20, "2 eV": 12, "3 eV": 10, "5 eV": 8.8}, "plasmonic_quality_−ε1/ε2_at_633_nm": 0.34, "colour_CIELAB": {"L*": 75, "a*": 5, "b*": 8, "C*": 10}, "sunlight_absorbed_by_an_opaque_piece_percent": 43, "daylight_through_a_10_nm_film_percent": 37, "width_of_hyperbolic_range_eV": 0.0, "absorption_of_a_small_sphere_in_water_um2_per_um3": {"400 to 700 nm": 22, "700 to 1350 nm": 6.1}, "mean_interband_ε2_from_800_to_2500_nm": 33}, "ground_state": {"method": "r²SCAN", "program": "dft", "energy_above_hull_meV_per_atom": 96, "magnetic_order": "none"}, "notes_on_the_results": {"notes": ["The free electrons' plasma energy is 4.18 eV (4.5 across c and 3.4 along c). The plasmon is given for light polarised across c, where the crystal conducts best. That polarisation's ε₁ first rises through zero at 2.41 eV, but with an ε₂ of 9.0 that is too damped to count as a plasmon. The lowest zero that is sharp, or has little loss, is the plasmon at 12.02 eV.", "Up to 8 eV, the mean ε₂ of the transitions between bands has a local peak of 9.8 at 5.4 eV. For light polarised across c, the ε₂ of the transitions between bands is already over 1 at 0.3 eV, the lowest energy that is looked at, so no onset is given. A clear window, in which it stays under 1 just above the plasmon, is looked for only where the plasmon lies under 5 eV.", "At 633 nm, depending on the polarisation, it reflects 58% across c and 53% along c, a contrast of 5 points.", "The absorption of a small sphere of it in water has no strong, clear peak between 0.5 and 5 eV, but rises to 44 μm² per μm³ by 5 eV. The sphere's plasmon needs ε₁ near −3.5 and a small ε₂.", "From 1.11 eV to 1.82 eV, ε₁ is negative for one polarisation and positive for another, and that is the widest of several such stretches. But to count as hyperbolic it has to be larger in size than ε₂ in both, and no such range is 0.05 eV wide. Within that stretch it comes nearest at 1.36 eV, where ε is −11 + 23i across c and 7.2 + 19i along c."]}, "run_times": {"this_property": ["r²SCAN single point with independent-particle optics (4 atoms, 800 k-points, 82 bands, k·p interpolation between the k-points): 61 s on 4 vCPUs (Intel Xeon)."]}}